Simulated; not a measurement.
{"formula": "VPdAu2", "space_group": "P2_1/m", "property": "Bader charges", "method": {"name": "r²SCAN, with Bader's analysis of the density", "program": "our DFT code", "known_error": "In our tests on over 100 crystals, our DFT code's and VASP's mean charges of an element differed by 0.01 e in the median, and by about 0.3 e at most, in perchlorates, where our DFT code's match a calculation with all the electrons."}, "notes": ["Sites are numbered by element in the order of the structure's list, and are given only where an element's atoms differ by 0.05 e or more.", "A Bader charge is not an oxidation state: in a salt it's usually smaller, and in an alloy it also counts how the atoms share the space.", "Our own script averages the atoms' charges, and gives any maximum of the density on a bond between two like atoms of a non-metal or metalloid to those atoms.", "Electrons between the atoms, as in an electride, count as an atom's unless the density has a maximum there.", "The values leave out spin–orbit coupling.", "The remaining notes are on the crystal's structure and ground state.", "r²SCAN can give a metal moments that are too large, or that the real one lacks, and can choose the wrong order."], "caution": "The crystal's structure or ground state is in some doubt; see the notes after the results.", "structure": {"cell": {"a": 5.733, "b": 3.922, "c": 6.361, "beta": 115.46}, "sites": [["V", "2e", 0.195, 0.25, 0.1183], ["Pd", "2e", 0.69, 0.25, 0.1119], ["Au", "2e", 0.4362, 0.25, 0.6271], ["Au", "2e", 0.9433, 0.25, 0.6444]], "relaxed_in": "r²SCAN", "starting_structure": "a calculated one from the Alexandria database"}, "values": {"mean_charges_e": {"V": 1.17, "Pd": -0.37, "Au": -0.4}, "charges_of_unlike_sites_e": {"Au1": -0.35, "Au2": -0.45}, "mean_basin_volumes_Å3": {"V": 10.8, "Pd": 16.7, "Au": 18.5}}, "ground_state": {"method": "r²SCAN", "program": "our DFT code", "energy_above_hull_meV_per_atom": 48, "magnetic_order": "antiferromagnetic"}, "notes_on_the_results": {"notes": ["The remaining notes are on the crystal's structure and ground state.", "In its magnetic order, a distortion strains the crystal by up to 0.4%, which is averaged out in the structure that is given."]}, "run_times": {"this_property": ["Our DFT code, r²SCAN single point with Bader charges (16 atoms, 384 k-points, spin-polarised): 2.6 min on 16 vCPUs (AMD EPYC)."]}}